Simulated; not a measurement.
{"formula": "Pd3Cu2Au3", "space_group": "Pmmm", "property": "electric field gradients and quadrupole couplings", "method": {"name": "r²SCAN", "program": "our DFT code", "known_error": "These runs use's own PAW data, which differ from the ground state's."}, "notes": ["The gradients are for atoms at rest. Vzz is the tensor's principal value of largest size. A coupling is the size of eQVzz/h, for the isotope's tabulated quadrupole moment Q (Stone, IAEA, INDC(NDS)-0833, 2021). A site's number counts its element's sites in the structure's order.", "Spin–orbit coupling is left out, which can move the gradients at and beside Au. In our tests it moved some heavy elements' by next to nothing, and Bi's in Bi₂Se₃ by over half."], "caution": "Some of these results are doubtful; see the notes after them.", "structure": {"cell": {"a": 3.922, "b": 3.941, "c": 7.827}, "sites": [["Pd", "1a", 0, 0, 0], ["Pd", "1c", 0, 0, 0.5], ["Pd", "1f", 0.5, 0.5, 0], ["Cu", "2r", 0, 0.5, 0.2446], ["Au", "1h", 0.5, 0.5, 0.5], ["Au", "2s", 0.5, 0, 0.2463]], "relaxed_in": "r²SCAN", "starting_structure": "a calculated one from the Alexandria database"}, "values": {"sites": {"Pd1": {"Vzz_1e21_V_per_m2": 2.46, "asymmetry": 0.34, "isotope": "105Pd", "quadrupole_coupling_size_MHz": 39.3, "highest_NQR_line_MHz": 11.5}, "Pd2": {"Vzz_1e21_V_per_m2": -2.57, "asymmetry": 0.15, "isotope": "105Pd", "quadrupole_coupling_size_MHz": 41.0, "highest_NQR_line_MHz": 12.2}, "Pd3": {"Vzz_1e21_V_per_m2": 2.54, "asymmetry": 0.23, "isotope": "105Pd", "quadrupole_coupling_size_MHz": 40.6, "highest_NQR_line_MHz": 12.0}, "Cu": {"Vzz_1e21_V_per_m2": -0.35, "asymmetry": 0.11, "isotope": "63Cu", "quadrupole_coupling_size_MHz": 1.86, "highest_NQR_line_MHz": 0.93}, "Au1": {"Vzz_1e21_V_per_m2": -8.33, "asymmetry": 0.41, "Vzz_axis": "along b", "isotope": "197Au", "quadrupole_coupling_size_MHz": 110, "highest_NQR_line_MHz": 56.6}, "Au2": {"Vzz_1e21_V_per_m2": -7.82, "asymmetry": 0.31, "Vzz_axis": "along c", "isotope": "197Au", "quadrupole_coupling_size_MHz": 103, "highest_NQR_line_MHz": 52.5}}}, "ground_state": {"method": "r²SCAN", "program": "our DFT code", "energy_above_hull_meV_per_atom": 35, "magnetic_order": "none"}, "notes_on_the_results": {"notes": ["By Löwdin's projections in our DFT code, Au1's d orbitals hold 9.75 electrons, and dxy + dx²−y² − (dxz + dyz)/2 − dz² is 0.00, with z along the axis of Vzz; Au2's d orbitals hold 9.74 electrons, and dxy + dx²−y² − (dxz + dyz)/2 − dz² is 0.00, with z along the axis of Vzz. These counts move charge from anions to cations, so they compare only between sites with like neighbours, and to about 0.03 electron. A positive imbalance makes Vzz more positive, but uneven p orbitals, which aren't counted, often outweigh it.", "The gradient at Pd1, Pd2 and Pd3 is what is left of large parts that cancel. In our repeats of gradients over 0.3 × 10²¹ V/m² that passed our other checks, our DFT code's and VASP's sizes differed by over a quarter at 3 of 36 sites of Pd.", "The gradient at Au1 and Au2 is less sure than the known error says. Those of linear gold(I) were 11 to 38% too small, and those of square-planar gold(III) up to 1.9 mm/s off, most of all where the measured one is near zero.", "At Pd1, Pd2, Pd3 and Cu, a coarser mesh of k-points may change the gradient by up to a quarter, or by 0.04 × 10²¹ V/m² where it is small.", "The remaining notes are on the crystal's structure and ground state.", "The crystal lies 35 meV per atom above another structure of this formula, one from OQMD in space group Immm."]}, "run_times": {"this_property": ["Our DFT code, r²SCAN single point with electric field gradients (8 atoms, 3,150 k-points): 3.2 min on 4 vCPUs (Intel Xeon).", "Our DFT code, r²SCAN single point with electric field gradients on a coarser k-mesh as a check (8 atoms, 1,408 k-points): 1.8 min on 4 vCPUs (Intel Xeon).", "Our DFT code, r²SCAN single point (8 atoms, 800 k-points): 78 s on 4 vCPUs (Intel Xeon).", "Together these used 25 vCPU-minutes."]}}